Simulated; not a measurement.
{"formula": "Ca3Rh", "space_group": "Pnma", "property": "electric field gradients and quadrupole couplings", "method": {"name": "r²SCAN", "program": "dft", "known_error": "In our tests on 74 crystals, 83 quadrupole couplings of various elements lay typically 10% from the measured ones, and within 25% four times in five, though small ones can be far off."}, "notes": ["The gradients are for atoms at rest. Vzz is the tensor's principal value of largest size. A coupling is the size of eQVzz/h, for the isotope's tabulated quadrupole moment Q (Stone, IAEA, INDC(NDS)-0833, 2021). A site's number counts its element's sites in the structure's order."], "caution": "Some of these results are doubtful; see the notes after them.", "values": {"sites": {"Ca1": {"Vzz_1e21_V_per_m2": -2.99, "asymmetry": 0.55, "Vzz_axis": "at 16° to its shortest bond (to Rh)", "isotope": "43Ca", "quadrupole_coupling_size_MHz": 2.95, "highest_NQR_line_MHz": 0.613}, "Ca2": {"Vzz_1e21_V_per_m2": 2.61, "asymmetry": 0.42, "Vzz_axis": "at 84° to its shortest bond (to Rh)", "isotope": "43Ca", "quadrupole_coupling_size_MHz": 2.58, "highest_NQR_line_MHz": 0.542}, "Rh": {"Vzz_1e21_V_per_m2": 3.95, "asymmetry": 0.21}}}, "structure": {"cell": {"a": 7.673, "b": 9.492, "c": 6.494}, "sites": [["Ca", "4c", 0.0454, 0.25, 0.1435], ["Ca", "8d", 0.1668, 0.069, 0.6616], ["Rh", "4c", 0.3755, 0.25, 0.9587]], "relaxed_in": "r²SCAN", "starting_structure": "a calculated one from the Alexandria database"}, "ground_state": {"method": "r²SCAN", "program": "dft", "energy_above_hull_meV_per_atom": 0, "magnetic_order": "none"}, "notes_on_the_results": {"notes": ["At Rh, a coarser mesh of k-points may change the gradient by up to a quarter, or by 0.04 × 10²¹ V/m² where it is small."]}, "run_times": {"this_property": ["r²SCAN single point with electric field gradients, 2 runs (16 atoms): 16 s (200 k-points) and 20 s (420 k-points) on 16 vCPUs (AMD EPYC)."]}}